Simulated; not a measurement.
{"formula": "InCl", "space_group": "P2_13", "property": "relaxed structure and ground state", "method": {"name": "PBE", "program": "dft", "in_general": "The crystal is relaxed with density functional theory in a plane-wave PAW code, using PBE, a GGA functional, with spin. DFT starts from a learned potential's guess (PET-MAD or PET-OMat) where that lies near the starting structure, and from the starting structure too where the guess goes far. A few collinear magnetic orders are tried wherever a moment survives, and the relaxation keeps the starting symmetry unless such an order lowers it. All this is at 0 K, for perfectly ordered crystals, without zero-point energy, spin–orbit coupling, a Hubbard U or long-range dispersion forces."}, "structure": {"cell": {"a": 12.598}, "sites": [["In", "4a", 0.0304, 0.0304, 0.0304], ["In", "4a", 0.4694, 0.4694, 0.4694], ["In", "12b", 0.0266, 0.7539, 0.7797], ["In", "12b", 0.0215, 0.7604, 0.2791], ["Cl", "4a", 0.2072, 0.2072, 0.2072], ["Cl", "4a", 0.7992, 0.7992, 0.7992], ["Cl", "12b", -0.0058, 0.3006, 0.9469], ["Cl", "12b", 0.0132, 0.3021, 0.4441]], "relaxed_in": "PBE", "starting_structure": "a measured one from the Crystallography Open Database", "before_relaxation": {"space_group": "P2_13", "cell": {"a": 12.368}, "sites": [["In", "4a", 0.032, 0.032, 0.032], ["In", "4a", 0.469, 0.469, 0.469], ["In", "12b", 0.028, 0.752, 0.778], ["In", "12b", 0.0292, 0.7487, 0.2788], ["Cl", "4a", 0.2029, 0.2029, 0.2029], ["Cl", "4a", 0.7983, 0.7983, 0.7983], ["Cl", "12b", 0.004, 0.304, 0.9472], ["Cl", "12b", 0.0097, 0.3025, 0.45]]}}, "values": {"volume_Å3_per_atom": 31.24, "density_g_per_cm3": 3.99, "formation_energy_eV_per_atom": -0.868, "band_gap_eV": 2.27, "least_direct_gap_eV": 2.27, "magnetic_order": "none"}, "measured": ["Measured at an unlisted temperature: a = 12.368 Å (Acta Crystallographica 20, 905, 1966; COD 2310999). The relaxed volume is 5.7% larger. In the measured cell, the relaxed fractional coordinates put every atom within 0.18 Å of its measured place."], "notes_on_the_results": {"notes": ["Relaxed InCl: space group P2_13, 64 atoms in the primitive cell, 31.24 Å³ per atom, 3.99 g/cm³", "Neighbours: In1 has 3 Cl at 2.94 Å [InCl₃ trigonal pyramid]. In2 has 3 Cl at 2.95 Å and 3 In at 3.69 Å. In3 and In4 have 6 Cl (3 at 2.89 to 3.10 and 3 at 3.50 to 3.71 Å) and 3 In at 3.69 to 3.82 Å. Cl1 has 6 In (3 at 2.96 and 3 at 3.51 Å). Cl2 and Cl4 have 3 In at 2.89 to 2.97 Å. Cl3 has 6 In (3 at 2.93 to 3.10 and 3 at 3.50 to 3.59 Å).", "Formation energy: −0.868 eV per atom, from tetragonal In (space group I4/mmm) and Cl₂ molecules.", "Magnetism: no moments survive from a start with parallel spins.", "Band gap (PBE): 2.27 eV, direct, at a point near k = (0.16, 0.12, 0.01). The conduction bands are as low at Γ, to within 0.01 eV. Here k is in the reciprocal axes of the conventional cell."]}, "run_times": {"this_calculation": ["The learned potential PET-MAD, first guess at the structure, which DFT may not use (64 atoms): 14 s on 4 vCPUs (AMD EPYC).", "PBE single point (64 atoms, 2×2×2 k-mesh, spin-polarised): 16 s on 16 vCPUs (AMD EPYC).", "PBE relaxation, 2 runs (64 atoms): 22 s (3×3×3 k-mesh, 2 steps) and 38 s (2×2×2 k-mesh, 8 steps) on 16 vCPUs (AMD EPYC).", "PBE single point with band energies, 5 runs (64 atoms, 2×2×2 k-mesh): from 16 s (bands at 6 k-points) to 47 s (bands at 14 k-points) on 16 vCPUs (AMD EPYC), summing to 3.1 min.", "Together these used 71 vCPU-minutes."]}}